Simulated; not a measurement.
{"formula": "CaFeSnF6", "space_group": "P4_2nm", "property": "effective masses", "method": {"name": "r²SCAN+U without spin–orbit coupling or phonons, as the bare bands' conductivity masses, averaged over each edge's carriers at 300 K", "program": "The DFT code and BoltzTraP2 26.3.1"}, "notes": ["A carrier's mass is the harmonic mean over directions.", "The distance to the next band is the least at one k-point, among the states within 0.1 eV of the edge.", "A density-of-states mass is that of one band with both spins which would hold as many carriers.", "Spin–orbit coupling on its heavy atoms can change the masses markedly.", "The moments are held in their order, which a real crystal may have lost at 300 K. Another order, even of nearly the same energy, can halve or double a heavy mass.", "These masses can depend strongly on the U, and with the same U two codes differed by a quarter in one of our tests. Real carriers in such a crystal may hop as small polarons, which are left out.", "The remaining notes are on the crystal's structure and ground state.", "In our tests on five chlorides and bromides, the gap in r²SCAN with a U was up to 1.5 eV too narrow. We have tested no fluoride, whose gap may be several eV too narrow.", "r²SCAN+U can choose the wrong magnetic order, or give one to a crystal that really has none."], "caution": "Some of these results are doubtful; see the notes after them.", "structure": {"cell": {"a": 5.165, "c": 10.591}, "sites": [["Ca", "2a", 0, 0, 0], ["Fe", "2a", 0, 0, 0.3359], ["Sn", "2a", 0, 0, 0.664], ["F", "4c", 0.179, 0.179, 0.1745], ["F", "4c", 0.1874, 0.1874, 0.5014], ["F", "4c", 0.2331, 0.2331, 0.8604]], "relaxed_in": "r²SCAN+U (U = 2.5 eV on Fe)", "starting_structure": "a calculated one from the Alexandria database"}, "values": {"electron_mass_mₑ": 1.4, "electron_masses_by_direction_mₑ": {"in the ab plane": 1.2, "along c": 2.6}, "electron_density_of_states_mass_mₑ": 2.7, "effective_density_of_conduction_states_at_300_K_per_cm3": 1.1e+20, "conduction_bottom_at": "R", "distance_to_the_next_conduction_band_of_its_spin_eV": 0.0, "distance_to_the_conduction_bottom_of_the_other_spin_eV": 0.02, "hole_mass_mₑ": 17, "hole_masses_by_direction_mₑ": {"in the ab plane": 33, "along c": 8.3}, "hole_density_of_states_mass_mₑ": 8.1, "effective_density_of_valence_states_at_300_K_per_cm3": 5.8e+20, "valence_top_at": "Γ", "distance_to_the_next_valence_band_of_its_spin_eV": 0.0, "distance_to_the_valence_top_of_the_other_spin_eV": 0.84}, "ground_state": {"method": "r²SCAN+U", "program": "dft", "energy_above_hull_meV_per_atom": 102, "magnetic_order": "ferromagnetic", "kind_of_order_is_decided_in_this_method": false}, "notes_on_the_results": {"notes": ["Two bands of one spin meet at the conduction bottom, to within 5 meV.", "The remaining notes are on the crystal's structure and ground state.", "The magnetic order is undecided, since the lowest states are too close to rank with confidence."], "on_the_method": {"known_error": "We have no test on magnets or on bands as narrow as its holes', whose masses depend strongly on the functional and the U, and whose real carriers often hop as small polarons."}}, "run_times": {"this_property": ["r²SCAN+U single point with band energies, 6 runs (18 atoms, 128 k-points, spin-polarised): from 11 s (bands at 4 k-points) to 1.8 min (bands at 320 k-points) on 16 vCPUs (AMD EPYC), summing to 5.5 min.", "r²SCAN+U single point with band energies (18 atoms, 128 k-points, bands at 1 k-point, spin-polarised): 42 s on 4 vCPUs (AMD EPYC).", "BoltzTraP2, band interpolation and Boltzmann transport (18 atoms, 9 bands, 292 irreducible k-points): 12 s on 4 vCPUs (AMD EPYC).", "Together these used 92 vCPU-minutes."]}}